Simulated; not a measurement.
{"title": "Co-reactant's ligand exchange, on hydroxylated anatase TiO₂(001), with 4.7 terminal OH per nm²: first TiCl₄ binds at O–H and loses Cl as HCl; and in this step H₂O replaces the grafted group's Cl with OH, releasing HCl", "sort": "co-reactant's ligand exchange", "process": "Steps of this sort occur in a co-reactant's half-cycle of atomic layer deposition. These molecules and this surface are one of many combinations that were calculated for comparison, and need not be a working process.", "equation": "O–TiCl₃* + H₂O → O–TiCl₂(OH)* + HCl", "notation": "A star marks what is bound to the surface. The atoms before a grafted atom count the surface's hydrogens that its ligands have taken, and it may be bonded to more.", "surface": "hydroxylated anatase TiO₂(001), with 4.7 terminal OH per nm², carrying the product of O–H* + TiCl₄ → O–TiCl₃* + HCl. Its Ti atom is bonded to one O and one OH of the face's own", "molecules": ["TiCl₄, titanium tetrachloride", "H₂O, water", "HCl, hydrogen chloride"], "series": [{"series": "on several surfaces: first TiCl₄ binds at X–H and loses Cl as HCl; and in this step H₂O replaces the grafted group's Cl with OH, releasing HCl", "what_changes": "the surface", "here": "hydroxylated anatase TiO₂(001), with 4.7 terminal OH per nm²"}, {"series": "on hydroxylated anatase TiO₂(001), with 4.7 terminal OH per nm²: first TiL₄ binds at O–H and loses L as HL; and in this step H₂O replaces the grafted group's L with OH, releasing HL", "what_changes": "the ligand L", "here": "Cl"}, {"series": "on hydroxylated anatase TiO₂(001), with 4.7 terminal OH per nm²: H₂O replaces one Cl of grafted TiCl₄", "what_changes": "the number of ligands lost to the surface before", "here": 1}], "method": {"slab": "The slab was cut from the bulk crystal, with 4 trilayers, of which the lowest 2 are held. Split water has opened every third row of its Ti–O–Ti bridges, at places that were sought with the learned potential PET-MAD and ranked in r²SCAN+rVV10. Its back has the same ending, which is held too. The cell has r²SCAN+rVV10's own lattice constants. The spacing of the opened rows is this cell's, and the slab leaves out the real clean face's reconstruction. One OH in six gives no hydrogen bond. For this record DFT relaxed all but the 63 held atoms of the slab's 129 (Ti₃₇H₁₁O₇₈Cl₃), in a periodic cell of 11.33 by 11.33 Å at 90° (1.28 nm²) that is 30 Å high.", "dft": "Plane-wave PAW DFT in our DFT code, with a cutoff of 540 eV (around which the plane waves fade out), a 2×2 mesh of k-points shifted from Γ by 0.5 and 0.5 of a step, Gaussian smearing of 0.01 eV and a dipole correction. Each gas is one molecule in a box, at the same cutoff. Structures were converged on r²SCAN+rVV10's own forces, to 0.03 eV/Å unless a doubt says otherwise, by our optimiser, in which a learned potential only chooses the next point. Each energy is then a single point with a search for lower electronic states, magnetic ones included. The values in HSE06-D3(BJ), rev-vdW-DF2, RPBE and ωB97M-V are such single points on r²SCAN+rVV10's structures, and not those methods' own minima or saddles. RPBE has no dispersion term, so can put a state that dispersion binds, as it does a large adsorbed molecule, far too high.", "search": "Paths were searched with the potential PET-MAD (PET-MAD-S 1.6, learned from r²SCAN without spin), with D3(BJ) added. From 11 choices of reacting atoms it relaxed 194 poses with the bonds half made, tried to climb from 32 of them to saddles, and drove the bonds from 20 other starts, and found 22 paths, repeats included. The choices were of these sorts: at the grafted Ti, with the molecule's hydrogen going straight to the Cl; at the grafted Ti, with the molecule's proton passed on by an OH bonded to one Ti; at the grafted Ti, with the molecule's proton passed on by an OH bonded to two Ti. A second learned potential made 162 further searches for saddles and relaxed 200 poses of the adsorbed gas. 9 of the lowest paths were then tried in DFT. The record gives one that runs downhill from the gas if there is one, and otherwise the lowest, preferring those without side reactions. Each saddle has a negative curvature in DFT, and was followed down on both sides. A lower path, or another reaction altogether, may exist. Any barrier between the gas and the path's start wasn't searched for in DFT.", "zero_point_terms": "They are harmonic, from the vibrations of 15 atoms at and around the reacting bonds, with all the others held. Each is for r²SCAN+rVV10's own states, and needn't suit a method whose value is between others.", "warnings": "The optimiser's points go through the program's interface for dynamics, which can warn of a trajectory's energy whenever the search jumps to an unrelated structure. A real change of electronic state at a given structure shows against its single point, and is then listed as a doubt."}, "known_errors": ["This sort of step missed our check against measurements. Against 4 measured apparent activation energies, of silanes with silica's OH and of water with Al–CH₃, with zero-point terms added, r²SCAN+rVV10 was off by 0.27 eV on average (31% of their mean size), and too low in 2. On the same structures the error was 0.26 eV (30%) in HSE06-D3(BJ), 0.28 eV (33%) in rev-vdW-DF2, 0.48 eV (56%) in RPBE. Of 5 differences over 0.3 eV between those cases, r²SCAN+rVV10 had the right sign in 3, and was off by 0.45 eV (55%) on average. One reference was measured in supercritical CO₂, and one is our slope through two measured rates. No barrier of a metal precursor, or on a nitride, was checked. As a rough test of energies, one molecule's ligand exchanges in r²SCAN+rVV10 released this share of a whole cycle's measured heat, which includes the film's condensation: 72% for Al₂O₃.", "In 97 random steps of this kind, searched with one potential, a second search with twice the tries found a path more than 0.1 eV lower, or one with no barrier, in 16, where barriers averaged 0.9 eV. Three slower ones hadn't ended, and neither search can find a mechanism that wasn't among its routes.", "On our structures, mostly of non-metals, VASP's single points repeated 133 of r²SCAN+rVV10's barriers to 0.008 eV on average (1% of their mean size), and 159 reaction energies to 0.012 eV (1%). A finer k-mesh moved such values by under 0.01 eV on average (under 1%), and by 0.17 eV at most.", "Energies are electronic ones, extrapolated to no smearing, with no zero-point, thermal or entropy terms and no spin–orbit coupling. They hold for this slab and coverage, and the slab's size wasn't varied for this case."], "doubts": ["Some of these results are doubtful; see the notes after them."], "reacting_bonds": {"site_and_mechanism": "at the grafted Ti, with the molecule's hydrogen going straight to the Cl", "bonds_to_form": ["H131–Cl128", "Ti126–O130"], "bonds_to_break": ["O130–H131"], "bonds_free_to_break_or_stay": ["Ti105–Cl128", "Ti126–Cl128"]}, "outcome": "One saddle was found on the path.", "values": [{"quantity": "barrier", "definition": "The energy of the saddle less that of the adsorbed complex. The path itself starts 0.46 eV above the latter, and no barrier between those two was calculated.", "eV": {"r²SCAN+rVV10": 0.94, "HSE06-D3(BJ)": 0.91, "rev-vdW-DF2": 0.8, "RPBE": 0.46, "ωB97M-V": 0.99}, "agreement": "The slab's 4 methods with dispersion span 0.19 eV, or 20% of r²SCAN+rVV10's value.", "zero_point_term_to_add_eV": {"r²SCAN+rVV10": -0.03}}, {"quantity": "saddle's energy from the gas", "definition": "The energy of the saddle less that of the reactants apart. It's negative where the saddle lies below the gas's level.", "eV": {"r²SCAN+rVV10": -0.07, "HSE06-D3(BJ)": -0.02, "rev-vdW-DF2": -0.03, "RPBE": 0.17, "ωB97M-V": 0.0}, "agreement": "The slab's 4 methods with dispersion span 0.07 eV. RPBE, without dispersion, has the opposite sign to r²SCAN+rVV10.", "zero_point_term_to_add_eV": {"r²SCAN+rVV10": 0.07}}, {"quantity": "reverse barrier, with further reactions", "definition": "The energy of the saddle less that of the path's end. It isn't that of the equation as written, since other bonds have changed too (in the path's end, Cl128–H131 parted).", "eV": null, "withheld_because": ["The path's end isn't the equation's product, since O130–H131 formed again as it relaxed."]}, {"quantity": "adsorption energy", "definition": "The energy of the adsorbed complex less that of the reactants apart. It's negative where the gas binds, before it reacts. Only places near the reacting sites were searched.", "eV": {"r²SCAN+rVV10": -1.01, "HSE06-D3(BJ)": -0.93, "rev-vdW-DF2": -0.84, "RPBE": -0.3, "ωB97M-V": -0.99}, "agreement": "The slab's 4 methods with dispersion agree on the sign, and span 0.17 eV, or 17% of r²SCAN+rVV10's value. RPBE, without dispersion, has the same sign as r²SCAN+rVV10.", "zero_point_term_to_add_eV": {"r²SCAN+rVV10": 0.1}}, {"quantity": "reaction energy", "definition": "The energy of the products apart less that of the reactants apart. It's negative where the step releases energy. The surface after was relaxed from this path's end, and may not be in its lowest form.", "eV": {"r²SCAN+rVV10": -0.19, "HSE06-D3(BJ)": -0.07, "rev-vdW-DF2": -0.15, "RPBE": -0.05, "ωB97M-V": -0.19}, "agreement": "The slab's 4 methods with dispersion agree on the sign, and span 0.12 eV, or 63% of r²SCAN+rVV10's value. RPBE, without dispersion, has the same sign as r²SCAN+rVV10.", "zero_point_term_to_add_eV": {"r²SCAN+rVV10": -0.06}}, {"quantity": "reaction energy to the lowest product found", "definition": "The same equation's energy, to the lowest product of a separate search over sites and conformers, which a learned potential proposed and DFT relaxed. No path to that product was calculated. This case's series take this value. Its route or site, before it relaxed: with the Ti set on three O of the face's, in a search over the places beside its anchor. In it O119 is bonded to H131 and Ti108; O122 is bonded to H125, Ti106 and Ti105; Ti126 is bonded to O116, O113, O130, Cl128 and Cl129; O130 is bonded to H132, Ti100 and Ti126; H131 is bonded to O119.", "eV": {"r²SCAN+rVV10": -0.34, "HSE06-D3(BJ)": -0.33, "rev-vdW-DF2": -0.34, "RPBE": -0.34, "ωB97M-V": -0.43}, "agreement": "The slab's 4 methods with dispersion agree on the sign, and span 0.10 eV, or 29% of r²SCAN+rVV10's value. RPBE, without dispersion, has the same sign as r²SCAN+rVV10."}, {"quantity": "reaction energy before anything leaves, with further reactions", "definition": "The energy of the path's end less that of the reactants apart. It isn't that of the equation as written, since other bonds have changed too (in the path's end, Cl128–H131 parted).", "eV": null, "withheld_because": ["The path's end isn't the equation's product, since O130–H131 formed again as it relaxed."]}, {"quantity": "desorption energy of what leaves, with further reactions", "definition": "The energy of the products apart less that of the path's end. It includes the surface's relaxation afterwards, and no barrier to it was searched for. It isn't that of the equation as written, since other bonds have changed too (in the path's end, Cl128–H131 parted).", "eV": null, "withheld_because": ["The path's end isn't the equation's product, since O130–H131 formed again as it relaxed."]}], "rate_constants": {"about": "log₁₀ of rates in s⁻¹ over one saddle at one site, by harmonic transition-state theory. Each takes its method's energies, and r²SCAN+rVV10's quantum vibrations of the atoms that the zero-point terms cover, with those under 50 cm⁻¹ raised to that. The spread is that of the methods with dispersion. It isn't the whole error, since tunnelling, other paths, anharmonic motion and the other atoms' entropy are left out. None is given where a barrier is too low for the theory, or from a molecule that the method binds by under 3kT. They haven't been checked against measurements, and aren't rates of growth or etching.", "tables": [{"of": "From the gas over the saddle. It's for a free site and an ideal gas at 1 Torr, and holds while adsorbed molecules mostly desorb again. None is given where they would mostly fill the site.", "rates": [{"celsius": 100, "log10_per_second": {"r²SCAN+rVV10": null, "HSE06-D3(BJ)": null, "rev-vdW-DF2": 1.8, "RPBE": -0.9, "ωB97M-V": null}}, {"celsius": 200, "log10_per_second": {"r²SCAN+rVV10": 2.2, "HSE06-D3(BJ)": 1.6, "rev-vdW-DF2": 1.8, "RPBE": -0.3, "ωB97M-V": 1.4}, "spread_in_decades": 0.8}, {"celsius": 300, "log10_per_second": {"r²SCAN+rVV10": 2.2, "HSE06-D3(BJ)": 1.7, "rev-vdW-DF2": 1.8, "RPBE": 0.1, "ωB97M-V": 1.5}, "spread_in_decades": 0.7}, {"celsius": 400, "log10_per_second": {"r²SCAN+rVV10": 2.1, "HSE06-D3(BJ)": 1.7, "rev-vdW-DF2": 1.9, "RPBE": 0.4, "ωB97M-V": 1.6}, "spread_in_decades": 0.5}]}, {"of": "From the adsorbed complex over the saddle. The molecule can desorb instead, so this doesn't rank gases by how readily they react.", "rates": [{"celsius": 100, "log10_per_second": {"r²SCAN+rVV10": 0.2, "HSE06-D3(BJ)": 0.5, "rev-vdW-DF2": 2.0, "RPBE": 6.6, "ωB97M-V": -0.5}, "spread_in_decades": 2.5}, {"celsius": 200, "log10_per_second": {"r²SCAN+rVV10": 2.7, "HSE06-D3(BJ)": 3.0, "rev-vdW-DF2": 4.2, "RPBE": 7.8, "ωB97M-V": 2.2}, "spread_in_decades": 2.0}, {"celsius": 300, "log10_per_second": {"r²SCAN+rVV10": 4.4, "HSE06-D3(BJ)": 4.6, "rev-vdW-DF2": 5.5, "RPBE": 8.5, "ωB97M-V": 3.9}, "spread_in_decades": 1.6}, {"celsius": 400, "log10_per_second": {"r²SCAN+rVV10": 5.5, "HSE06-D3(BJ)": 5.7, "rev-vdW-DF2": 6.5, "RPBE": 9.1, "ωB97M-V": 5.1}, "spread_in_decades": 1.4}]}]}, "states": {"about": "All of these are r²SCAN+rVV10's, unless a key names another method. An atom's number is its place in the cell, and a bonded neighbour is any atom within about 1.3 times the sum of the covalent radii, which at a saddle can be a mere contact. Energies count from the surface before the step, with any arriving gas far away. An imaginary wavenumber is from DFT's curvature along a direction that the optimiser's model gave, so its size is a lower limit. Stiff vibrations are the harmonic ones above 1300 cm⁻¹, of the atoms around the reacting bonds alone. A slab's gap and edges are those of the whole thin slab at its k-points, surface states and underside included, so they aren't the material's own. Those points omit Γ, so they can overstate even the slab's gap, and serve only to compare states. Where a molecule has no bound empty level, its LUMO is a state of its box. The dipole is the whole cell's, and is positive where its positive end is on top.", "in_order": [{"state": "the surface before the step", "is": "a minimum", "lengths_Å": {"Ti105–Cl128": 2.68, "Ti126–Cl128": 2.34}, "stiff_vibrations_per_cm": [3822], "bonded_neighbours_Å": {"Ti105": "O113 1.86, O116 1.94, O93 1.94, O87 1.94, O96 1.95, Cl128 2.68", "Ti126": "O116 1.81, O122 1.98, Cl127 2.19, Cl129 2.25, Cl128 2.34", "Cl128": "Ti126 2.34, Ti105 2.68"}, "bader_charges_e": {"Ti105": 2.34, "Ti126": 2.17, "Cl128": -0.62}, "gap_eV": {"r²SCAN+rVV10": 2.81, "HSE06-D3(BJ)": 3.82}, "band_edges_from_the_vacuum_eV": {"r²SCAN+rVV10": {"highest_filled": -8.02, "lowest_empty": -5.21}, "HSE06-D3(BJ)": {"highest_filled": -8.66, "lowest_empty": -4.83}}, "dipole_e_Å": -0.21}, {"state": "the arriving gas", "is": "a molecule of H₂O", "lengths_Å": {"O130–H131": 0.96}, "stiff_vibrations_per_cm": [1642, 3811, 3913], "bonded_neighbours_Å": {"O130": "H131 0.96, H132 0.96", "H131": "O130 0.96"}, "bader_charges_e": {"O130": -1.13, "H131": 0.57}, "homo_lumo_gap_eV": {"r²SCAN+rVV10": 7.22, "HSE06-D3(BJ)": 7.97}}, {"state": "the adsorbed complex", "is": "a minimum off the path, the lowest that was found with the gas whole, which may lie at another site", "energy_eV": -1.01, "lengths_Å": {"O130–H131": 0.97, "O130–Ti100": 2.17, "H131–Ti100": 2.69}, "stiff_vibrations_per_cm": [1599, 3664, 3824, 3846], "bonded_neighbours_Å": {"Ti100": "O113 1.81, O94 1.91, O91 1.92, O109 1.93, O83 1.95, O130 2.17", "O130": "H132 0.96, H131 0.97, Ti100 2.17", "H131": "O130 0.97"}, "bader_charges_e": {"Ti100": 2.37, "O130": -1.19, "H131": 0.63, "sum over the atoms from the gas": 0.06}, "gap_eV": {"r²SCAN+rVV10": 2.96, "HSE06-D3(BJ)": 4.07}, "dipole_e_Å": 0.07, "other_bonds_since_the_reactants": "Ti100–O130 formed"}, {"state": "the path's start", "is": "a minimum", "energy_eV": -0.55, "lengths_Å": {"H131–Cl128": 2.44, "Ti126–O130": 2.11, "O130–H131": 0.97, "Ti105–Cl128": 2.71, "Ti126–Cl128": 2.51}}, {"state": "the saddle", "is": "a saddle", "energy_eV": -0.07, "lengths_Å": {"H131–Cl128": 1.84, "Ti126–O130": 2.04, "O130–H131": 1.03, "Ti105–Cl128": 3.3, "Ti126–Cl128": 3.55}, "angles_deg": {"O130–H131–Cl128": 158, "Ti105–Cl128–H131": 76, "Ti126–Cl128–H131": 43, "H131–O130–Ti126": 106, "Cl128–Ti126–O130": 53}, "imaginary_wavenumber_per_cm": 44, "stiff_vibrations_per_cm": [1499, 2509, 3761, 3777], "bonded_neighbours_Å": {"Ti105": "O113 1.81, O116 1.85, O93 1.92, O87 1.96, O96 1.98", "Ti126": "O116 1.79, O122 2.01, O130 2.04, Cl129 2.20, Cl127 2.23", "Cl128": "none", "O130": "H132 0.97, H131 1.03, Ti126 2.04", "H131": "O130 1.03"}, "bader_charges_e": {"Ti105": 2.33, "Ti126": 2.23, "Cl128": -0.72, "O130": -1.22, "H131": 0.62}, "gap_eV": {"r²SCAN+rVV10": 1.63, "HSE06-D3(BJ)": 2.56}, "dipole_e_Å": -0.36}, {"state": "the path's end", "is": "a minimum", "lengths_Å": {"H131–Cl128": 1.66, "Ti126–O130": 1.99, "O130–H131": 1.11, "Ti105–Cl128": 4.1, "Ti126–Cl128": 3.92}, "stiff_vibrations_per_cm": [1474, 1569, 3769, 3818], "bonded_neighbours_Å": {"Ti105": "O113 1.81, O116 1.83, O93 1.93, O96 1.94, O87 1.96", "Ti126": "O116 1.78, O130 1.99, O122 2.04, Cl129 2.21, Cl127 2.23", "Cl128": "H131 1.66", "O130": "H132 0.96, H131 1.11, Ti126 1.99", "H131": "O130 1.11, Cl128 1.66"}, "bader_charges_e": {"Ti105": 2.33, "Ti126": 2.23, "Cl128": -0.69, "O130": -1.2, "H131": 0.58}, "gap_eV": {"r²SCAN+rVV10": 1.62, "HSE06-D3(BJ)": 2.57}, "dipole_e_Å": -0.27}, {"state": "the surface after the step", "is": "a minimum", "lengths_Å": {"Ti126–O130": 1.95}, "stiff_vibrations_per_cm": [3854, 3861], "bonded_neighbours_Å": {"Ti105": "O113 1.82, O96 1.93, O93 1.95, O130 2.00, O87 2.01, O116 2.17", "Ti126": "O116 1.80, O130 1.95, O122 1.96, Cl127 2.21, Cl129 2.26", "O130": "H132 0.96, Ti126 1.95, Ti105 2.00"}, "bader_charges_e": {"Ti105": 2.37, "Ti126": 2.22, "O130": -1.23}, "gap_eV": {"r²SCAN+rVV10": 2.99, "HSE06-D3(BJ)": 4.08}, "band_edges_from_the_vacuum_eV": {"r²SCAN+rVV10": {"highest_filled": -7.86, "lowest_empty": -4.88}, "HSE06-D3(BJ)": {"highest_filled": -8.57, "lowest_empty": -4.5}}, "dipole_e_Å": 0.03, "other_bonds_since_the_reactants": "Ti105–O130 formed"}, {"state": "the leaving gas", "is": "a molecule of HCl", "lengths_Å": {"H131–Cl128": 1.28}, "stiff_vibrations_per_cm": [2971], "bonded_neighbours_Å": {"Cl128": "H131 1.28", "H131": "Cl128 1.28"}, "bader_charges_e": {"Cl128": -0.29, "H131": 0.29}, "homo_lumo_gap_eV": {"r²SCAN+rVV10": 7.77, "HSE06-D3(BJ)": 8.29}}]}, "structures": {"about": "Positions in Å of the reacting groups and the atoms that hold them, with the vacuum along +z. The slab is periodic in its plane, so two bonded atoms may be printed a cell apart. The minima and saddles are r²SCAN+rVV10's.", "the path's start": "O87 0.01 5.62 13.57; O93 1.91 5.80 15.06; O96 -1.91 5.89 15.05; Ti105 0.03 5.87 15.53; O113 -0.11 7.68 15.98; O116 -0.26 4.20 16.28; O122 0.40 2.11 17.34; Ti126 -0.28 3.86 18.10; Cl127 -2.09 2.66 18.71; Cl128 1.06 5.99 18.03; Cl129 1.04 3.39 19.87; O130 -1.65 5.40 18.57; H131 -1.32 6.30 18.48; H132 -2.53 5.32 18.09", "the saddle": "O87 0.01 5.62 13.55; O93 1.91 5.87 15.06; O96 -1.89 5.84 15.04; Ti105 0.04 5.96 15.48; O113 -0.16 7.69 15.98; O116 -0.11 4.49 16.60; O122 0.07 2.05 17.35; Ti126 -0.24 3.82 18.25; Cl127 -2.09 2.95 19.13; Cl128 1.59 6.85 18.26; Cl129 1.53 3.54 19.53; O130 -0.81 5.60 19.06; H131 -0.05 6.27 18.84; H132 -1.68 5.96 18.82", "the path's end": "O87 0.01 5.63 13.52; O93 1.90 5.91 15.04; O96 -1.88 5.89 15.03; Ti105 0.01 6.00 15.44; O113 -0.04 7.70 16.07; O116 0.02 4.63 16.66; O122 -0.09 2.12 17.33; Ti126 -0.10 3.93 18.29; Cl127 -1.93 3.31 19.39; Cl128 2.17 7.09 18.75; Cl129 1.77 3.40 19.34; O130 -0.22 5.74 19.09; H131 0.71 6.34 18.99; H132 -0.55 5.84 19.98"}, "notes_on_the_results": {"doubts": ["The path's start lies 0.46 eV above the adsorbed complex. No path up to it was converged, so a higher saddle may lie there. Or a much easier way may start from that complex.", "By the path's end, Cl128–H131 parted too. The equation doesn't show that, and the energies include it.", "In the adsorbed complex, from which the barrier counts, the gas is bonded to Ti100 and not to the reacting site. It binds there by 1.01 eV in r²SCAN+rVV10, so much of that value may be its release, and not the reaction's own barrier."]}, "run_times": ["search for the lowest product with the learned potential PET-MAD and D3(BJ), 2 runs (131 to 132 atoms): 765 to 1,067 s each on 16 vCPUs (AMD EPYC).", "first guesses at the step's saddles with the learned potential PET-MAD and D3(BJ), 2 runs (131 to 132 atoms): 364 to 434 s each on 16 vCPUs (AMD EPYC, Intel Xeon).", "relaxations with a learned potential, and not DFT, 3 runs (129 to 132 atoms): 53 to 79 s each on one shared H100.", "checks of the proposed structures with the learned potential PET-MAD and D3(BJ), 3 runs (131 to 132 atoms): 106 to 549 s each on 8 vCPUs (AMD EPYC).", "r²SCAN+rVV10 relaxation in our DFT code, with the learned potential PET-MAD choosing the steps, 19 runs (126 to 132 atoms): 73 to 669 s each on 16 vCPUs (AMD EPYC, Intel Xeon).", "r²SCAN+rVV10 single point in our DFT code, with a search for lower electronic states, 22 runs (126 to 132 atoms): 210 to 482 s each on 16 vCPUs (AMD EPYC, Intel Xeon).", "r²SCAN+rVV10 relaxation of a molecule in our DFT code, with the learned potential PET-MAD choosing the steps, 3 runs (2 to 5 atoms): 12 to 22 s each on 8 vCPUs (AMD EPYC).", "r²SCAN+rVV10 single point of a molecule in our DFT code, with a search for lower electronic states, 3 runs (2 to 5 atoms): 15 to 27 s each on 8 vCPUs (AMD EPYC, Intel Xeon).", "relaxations with the learned potential PET-MAD and D3(BJ), 2 runs (129 to 130 atoms): 132 to 249 s each on 16 vCPUs (AMD EPYC).", "search for the step's paths with the learned potential PET-MAD and D3(BJ) (132 atoms): 5,120 s on 16 vCPUs (Intel Xeon).", "searches for saddles and their ends with a learned potential, and not DFT, 3 runs (132 atoms): 32 to 553 s each on one shared H100.", "turning groups about their bonds, with no energies: 2 s on 4 vCPUs (AMD EPYC).", "r²SCAN+rVV10 search for saddles and their ends in our DFT code, with the learned potential PET-MAD choosing the steps (132 atoms): 6,660 s on 16 vCPUs (AMD EPYC).", "rev-vdW-DF2 single point in our DFT code, with a search for lower electronic states, 2 runs (129 to 130 atoms): 155 to 219 s each on 16 vCPUs (AMD EPYC, Intel Xeon).", "RPBE single point in our DFT code, with a search for lower electronic states, 2 runs (129 to 130 atoms): 130 to 239 s each on 16 vCPUs (AMD EPYC, Intel Xeon).", "HSE06-D3(BJ) single point in our DFT code, with a search for lower electronic states (130 atoms): 37 s on one H100.", "ωB97M-V single point in our DFT code, with a search for lower electronic states (130 atoms): 93 s on one H100.", "rev-vdW-DF2 single point of a molecule in our DFT code, with a search for lower electronic states, 2 runs (2 to 3 atoms): 11 to 15 s each on 8 vCPUs (AMD EPYC, Intel Xeon).", "RPBE single point of a molecule in our DFT code, with a search for lower electronic states, 2 runs (2 to 3 atoms): 6 to 8 s each on 8 vCPUs (AMD EPYC, Intel Xeon).", "HSE06-D3(BJ) single point of a molecule in our DFT code, with a search for lower electronic states, 2 runs (2 to 3 atoms): 12 to 13 s each on 8 vCPUs (AMD EPYC, Intel Xeon).", "ωB97M-V single point of a molecule in our DFT code, with a search for lower electronic states, 2 runs (2 to 3 atoms): 34 to 51 s each on 8 vCPUs (AMD EPYC).", "HSE06-D3(BJ) single point in our DFT code, with a search for lower electronic states (129 atoms): 31 s on one H200.", "ωB97M-V single point in our DFT code, with a search for lower electronic states (129 atoms): 95 s on one H200.", "rev-vdW-DF2 single points on 4 structures in our DFT code, with a search for lower electronic states (132 atoms): 789 s on 16 vCPUs (AMD EPYC).", "RPBE single points on 4 structures in our DFT code, with a search for lower electronic states (132 atoms): 657 s on 16 vCPUs (AMD EPYC).", "HSE06-D3(BJ) single points on 4 structures in our DFT code, with a search for lower electronic states (132 atoms): 121 s on one H200.", "ωB97M-V single points on 4 structures in our DFT code, with a search for lower electronic states (132 atoms): 408 s on one H200.", "r²SCAN+rVV10 force constants by finite differences in our DFT code, 5 runs (129 to 132 atoms): 1,566 to 2,746 s each on 16 vCPUs (AMD EPYC).", "r²SCAN+rVV10 force constants by finite differences in our DFT code, 2 runs (2 to 3 atoms): 35 to 44 s each on 8 vCPUs (AMD EPYC)."]}